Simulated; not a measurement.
{"formula": "CeThTiN4", "space_group": "Cmcm", "property": "band gap", "method": {"name": "HSE06, without phonons or spin–orbit coupling, but for the values that name the coupling", "program": "dft", "known_error": "In our three tests on gaps that end in an empty f level, HSE06 without spin–orbit coupling lay 0 to 1.1 eV above the measured optical gap."}, "notes": ["The change that spin–orbit coupling makes to the gap is from HSE06 made self-consistent with it.", "Coordinates of k are in the reciprocal axes of the conventional cell."], "values": {"band_gap_eV": 1.08, "gap_type": "indirect, but nearly direct", "valence_top_at": "Γ", "conduction_bottom_at": "zone-boundary point k = (0, 1, 0)", "least_direct_gap_eV": 1.1, "least_direct_gap_at": "zone-boundary point k = (0, 1, 0)", "band_gap_with_spin_orbit_eV": 1.04, "gap_type_with_spin_orbit": "direct, or nearly so", "least_direct_gap_with_spin_orbit_eV": 1.04}, "structure": {"cell": {"a": 5.533, "b": 12.312, "c": 5.557}, "sites": [["Ce", "4c", 0, 0.1055, 0.25], ["Th", "4c", 0, 0.3877, 0.25], ["Ti", "4c", 0, 0.7422, 0.25], ["N", "4c", 0, 0.5762, 0.25], ["N", "4c", 0, 0.9312, 0.25], ["N", "8d", 0.25, 0.25, 0]], "relaxed_in": "r²SCAN", "starting_structure": "a calculated one from the Alexandria database"}, "ground_state": {"method": "r²SCAN", "program": "dft", "energy_above_hull_meV_per_atom": 34, "band_gap_eV": 0.38, "band_gap_with_spin_orbit_eV": 0.34, "magnetic_order": "none"}, "notes_on_the_results": {"notes": ["The coupling changes the ground state's gap by at most a third, and on average narrows its direct gaps by under a third of the least one, so the bands are taken not to be inverted by it."]}, "run_times": {"this_property": ["HSE06 single point with band energies, 2 runs (14 atoms): 4.0 min (75 k-points, bands at 9 k-points) and 6.0 min (90 k-points, bands at 8 k-points) on 16 vCPUs.", "HSE06+SOC single point with band energies (14 atoms, 75 k-points, bands at 1 k-point): 6.2 min on 32 vCPUs (Intel Xeon).", "Together these used 6.0 vCPU-hours."]}}